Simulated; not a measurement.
{"formula": "HfMn", "space_group": "Fd-3m", "property": "phonon-limited electrical resistivity", "method": {"name": "An attempt at harmonic phonons and their coupling to each spin's electrons by linear response in PBEsol, without spin–orbit coupling", "program": "dft", "known_error": "It leaves out magnons and disorder of the spins, and in our tests it gave 0.24 to 0.79 times the measured resistivities of seven magnets that are ordered at 300 K, and Fe's current a polarisation of 21%, against 77% measured in a film (arXiv:2412.20531)."}, "notes": ["It's in PBEsol since we don't run r²SCAN's linear response on magnets.", "The remaining notes are on the crystal's structure and ground state.", "r²SCAN can give a metal moments that are too large, or that the real one lacks, and can choose the wrong order.", "r²SCAN's large moments on Mn made several metals' volumes over 5% too large in our tests."], "caution": "Some of these results are doubtful; see the notes after them.", "structure": {"origin_choice": 2, "cell": {"a": 11.902}, "sites": [["Hf", "48f", 0.4314, 0.125, 0.125], ["Mn", "16c", 0, 0, 0], ["Mn", "32e", 0.2065, 0.2065, 0.2065]], "relaxed_in": "r²SCAN", "starting_structure": "a calculated one from the Materials Project"}, "values": {"resistivity_300K_microohm_cm": null}, "ground_state": {"method": "r²SCAN", "program": "dft", "energy_above_hull_meV_per_atom": 13, "magnetic_order": "ferrimagnetic", "kind_of_order_is_decided_in_this_method": false}, "notes_on_the_results": {"notes": ["No value is given. PBEsol loses or turns 99% of its moments, so the response would be of another state than the ground state's. Either state may be the real one.", "Its moments change by 100% with the smearing and k-points of the linear response, so they are too fragile for it.", "The run wasn't on the structure given, but on the one to which it relaxes again in PBEsol.", "The remaining notes are on the crystal's structure and ground state.", "The magnetic order is undecided, since the lowest states are too close to rank with confidence.", "In its magnetic order, a distortion strains the crystal by up to 0.6% and shifts atoms by up to 0.08 Å, which is averaged out in the structure that is given."]}, "run_times": {"this_property": ["PBEsol single point (24 atoms, 3×3×3 k-mesh, spin-polarised): 49 s on 4 vCPUs (Intel Xeon).", "PBEsol single point (24 atoms, 6×6×6 k-mesh, spin-polarised): 65 s on 16 vCPUs (Intel Xeon).", "PBEsol relaxation (24 atoms, 98 k-points, spin-polarised, 9 steps): 4.9 min on 16 vCPUs (Intel Xeon).", "PBEsol DFPT electron–phonon coupling with its ground state and Boltzmann resistivity, stopped by an error (24 atoms, 108 k-points, 4-point q-mesh, spin-polarised): 13 h on 60 vCPUs (Intel Xeon).", "Together these used 780 vCPU-hours."]}}